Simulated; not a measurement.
{"formula": "Rb2Cr3MoF12", "space_group": "C2/m", "property": "electric field gradients and quadrupole couplings", "method": {"name": "r²SCAN+U (U = 1 eV on Cr and 2.7 eV on Mo)", "program": "dft", "known_error": "These runs use the DFT code's usual PAW data, as the ground state did."}, "notes": ["The gradients are for atoms at rest. Vzz is the tensor's principal value of largest size. A coupling is the size of eQVzz/h, for the isotope's tabulated quadrupole moment Q (Stone, IAEA, INDC(NDS)-0833, 2021). A site's number counts its element's sites in the structure's order.", "The gradients are those of the magnetic state, whose order, uneven filling of the orbitals or slight distortion can give a site a gradient or an asymmetry that the structure's symmetry forbids. Where it makes a site's atoms differ, the largest is given. An NQR line leaves out the hyperfine field of that order, which would split it.", "The remaining notes are on the crystal's structure and ground state.", "r²SCAN+U can choose the wrong magnetic order, or give one to a crystal that really has none.", "With a U, an order of the d orbitals can distort a crystal far more than it really does."], "caution": "Some of these results are doubtful; see the notes after them.", "values": {"sites": {"Rb": {"Vzz_1e21_V_per_m2": -4.2, "asymmetry": 0.37, "Vzz_axis": "towards a neighbouring F", "isotope": "87Rb", "quadrupole_coupling_size_MHz": 13.5, "highest_NQR_line_MHz": 6.93}, "Cr1": {"Vzz_1e21_V_per_m2": -4.15, "asymmetry": 0.33, "isotope": "53Cr", "quadrupole_coupling_size_MHz": 15.0, "highest_NQR_line_MHz": 7.66}, "Cr2": {"Vzz_1e21_V_per_m2": -5.27, "asymmetry": 0.93, "isotope": "53Cr", "quadrupole_coupling_size_MHz": 19.1, "highest_NQR_line_MHz": 10.8}, "Mo": {"Vzz_1e21_V_per_m2": -8.39, "asymmetry": 0.75, "isotope": "95Mo", "quadrupole_coupling_size_MHz": 4.46, "highest_NQR_line_MHz": 1.23}, "F1": {"Vzz_1e21_V_per_m2": 6.4, "asymmetry": 0.48}, "F2": {"Vzz_1e21_V_per_m2": 8.77, "asymmetry": 0.23}, "F3": {"Vzz_1e21_V_per_m2": 8.7, "asymmetry": 0.43}, "F4": {"Vzz_1e21_V_per_m2": 7.93, "asymmetry": 0.63}}}, "structure": {"cell": {"a": 12.24, "b": 7.538, "c": 7.624, "beta": 124.22}, "sites": [["Rb", "4i", 0.394, 0, 0.6648], ["Cr", "2a", 0, 0, 0], ["Cr", "4e", 0.25, 0.25, 0], ["Mo", "2c", 0, 0, 0.5], ["F", "4i", 0.1181, 0, 0.39], ["F", "4i", 0.3118, 0, 0.0221], ["F", "8j", 0.1033, 0.2142, 0.6967], ["F", "8j", 0.1319, 0.1914, 0.0852]], "relaxed_in": "r²SCAN+U (U = 1 eV on Cr and 2.7 eV on Mo)", "starting_structure": "a calculated one from the Alexandria database"}, "ground_state": {"method": "r²SCAN+U", "program": "dft", "energy_above_hull_meV_per_atom": 64, "magnetic_order": "ferrimagnetic", "kind_of_order_is_decided_in_this_method": false}, "notes_on_the_results": {"notes": ["At Cr1, Cr2, Mo, F1, F2, F3 and F4, a coarser mesh of k-points may change the gradient by up to a quarter, or by 0.04 × 10²¹ V/m² where it is small.", "Where the asymmetry is near 1, Vzz's sign and axis say little.", "The remaining notes are on the crystal's structure and ground state.", "The crystal's relaxation moved far from the starting structure.", "The crystal's relaxation began in space group R-3m with 18 atoms in the primitive cell, and didn't keep that symmetry.", "The lowest calculated mixture of competing phases rests on the fitted energy of Mo, with which that metal's compounds are usually off by 0.1 eV for each of its atoms, and seldom by over 0.3. Alloys and other metal-rich compounds of Mo are left out in r²SCAN+U, and one of them might lower the mixture.", "The electrons with a U may settle in several states, and this is the lowest that a search found in this cell."]}, "run_times": {"this_property": ["r²SCAN+U single point with electric field gradients (18 atoms, 9×9×9 k-mesh, spin-polarised): 3.8 min on 16 vCPUs (Intel Xeon).", "r²SCAN+U single point with electric field gradients on a coarser k-mesh as a check (18 atoms, 336 k-points, spin-polarised): 56 s on 16 vCPUs (Intel Xeon).", "Together these used 75 vCPU-minutes."]}}